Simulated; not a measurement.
{"formula": "Cr2Pd9Ag", "space_group": "P4/mmm", "property": "electric field gradients and quadrupole couplings", "method": {"name": "r²SCAN", "program": "our DFT code", "known_error": "In our tests on 74 crystals, none a known magnet or with a U, 83 quadrupole couplings lay typically 10% from the measured ones, but small ones can be far off, and in four salts with nearly degenerate d orbitals Fe's Mössbauer splittings were mostly 1.6 to 3 times too large."}, "notes": ["The gradients are for atoms at rest. Vzz is the tensor's principal value of largest size. A coupling is the size of eQVzz/h, for the isotope's tabulated quadrupole moment Q (Stone, IAEA, INDC(NDS)-0833, 2021). A site's number counts its element's sites in the structure's order.", "The gradients are those of the magnetic state, whose order, uneven filling of the orbitals or slight distortion can give a site a gradient or an asymmetry that the structure's symmetry forbids. Where it makes a site's atoms differ, the largest is given. An NQR line leaves out the hyperfine field of that order, which would split it.", "The remaining notes are on the crystal's structure and ground state.", "r²SCAN puts the magnetic metals Cr, Fe and Co too low in energy beside many of their compounds, so one that has been made can seem unstable, most of all where that element is among its competing phases.", "r²SCAN can give a metal moments that are too large, or that the real one lacks, and can choose the wrong order."], "caution": "Some of these results are doubtful; see the notes after them.", "values": {"sites": {"Cr": {"Vzz_1e21_V_per_m2": 0.71, "asymmetry": 0.0, "Vzz_axis": "along c", "isotope": "53Cr", "quadrupole_coupling_size_MHz": 2.57, "highest_NQR_line_MHz": 1.29}, "Pd1": {"Vzz_1e21_V_per_m2": 1.67, "asymmetry": 0.0, "isotope": "105Pd", "quadrupole_coupling_size_MHz": 26.7, "highest_NQR_line_MHz": 8.0}, "Pd2": {"Vzz_1e21_V_per_m2": -3.34, "asymmetry": 0.39, "isotope": "105Pd", "quadrupole_coupling_size_MHz": 53.3, "highest_NQR_line_MHz": 15.5}, "Pd3": {"Vzz_1e21_V_per_m2": -3.11, "asymmetry": 0.0, "isotope": "105Pd", "quadrupole_coupling_size_MHz": 49.6, "highest_NQR_line_MHz": 14.9}, "Pd4": {"Vzz_1e21_V_per_m2": 1.48, "asymmetry": 0.91, "isotope": "105Pd", "quadrupole_coupling_size_MHz": 23.7, "highest_NQR_line_MHz": 6.35}, "Ag": {"Vzz_1e21_V_per_m2": 1.02, "asymmetry": 0.0}}}, "structure": {"cell": {"a": 3.915, "c": 11.725}, "sites": [["Cr", "2g", 0, 0, 0.3342], ["Pd", "1c", 0.5, 0.5, 0], ["Pd", "2e", 0, 0.5, 0.5], ["Pd", "2h", 0.5, 0.5, 0.3367], ["Pd", "4i", 0, 0.5, 0.1732], ["Ag", "1a", 0, 0, 0]], "relaxed_in": "r²SCAN", "starting_structure": "a calculated one from the Alexandria database"}, "ground_state": {"method": "r²SCAN", "program": "our DFT code", "energy_above_hull_meV_per_atom": 5, "magnetic_order": "antiferromagnetic"}, "notes_on_the_results": {"notes": ["At Cr, a coarser mesh of k-points changes the gradient by 10%.", "By Löwdin's projections, Cr's d orbitals hold 4.83 electrons, and dxy + dx²−y² − (dxz + dyz)/2 − dz² is +0.05, with z along the axis of Vzz. These counts move charge from anions to cations, so they compare only between sites with like neighbours, and to about 0.03 electron. A positive imbalance makes Vzz more positive, but uneven p orbitals, which aren't counted, often outweigh it.", "The gradient at Pd1, Pd2, Pd3 and Pd4 is what is left of large parts that cancel. In our repeats of gradients over 0.3 × 10²¹ V/m² that passed our other checks, our DFT code's and VASP's sizes differed by over a quarter at 3 of 36 sites of Pd and 12 of 55 of Pt.", "At Pd1, Pd2, Pd3, Pd4 and Ag, a coarser mesh of k-points may change the gradient by up to a quarter, or by 0.04 × 10²¹ V/m² where it is small.", "Where the asymmetry is near 1, Vzz's sign and axis say little."]}, "run_times": {"this_property": ["Our DFT code, r²SCAN single point with electric field gradients, 2 runs (24 atoms, spin-polarised): 78 s (294 k-points) and 2.3 min (512 k-points) on 16 vCPUs (AMD EPYC).", "Our DFT code, r²SCAN single point (24 atoms, 294 k-points, spin-polarised): 99 s on 16 vCPUs (AMD EPYC).", "Together these used 83 vCPU-minutes."]}}